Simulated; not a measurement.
{"material": "Pt₃Pb on SiGe(001)", "family": "metallic compounds on silicon and germanium", "design": {"semiconductor": "SiGe", "face": "(001)", "contact": "Pt3Pb"}, "name": "Pt₃Pb on SiGe(001)", "semiconductor": "SiGe", "semiconductor_face": "(001)", "contact": "Pt3Pb", "contact_structure": "relaxed from COD 1523554", "contact_space_group": "Pm-3m", "spin": "none, so any magnetic order is left out", "terminating_element": null, "segregated_element": null, "method": "Periodic cells of alternating semiconductor and contact, each with two interfaces and its own orientation of the contact, which takes the strain. The learned potential PET-MAD chose each cell's endings and arrangement. Our DFT code then relaxed all but the semiconductor's middle in r²SCAN (PAW, 480 eV). A barrier joins r²SCAN's Fermi level to the bulk's HSE06 band edges through the electrostatic potential in that middle, with spin–orbit coupling in the valence edge. It and the interface energy are means of the cell's two interfaces. The interface energy is against the bulk semiconductor and the strained contact, whose strain energy is the learned potential's, at the chemical potentials given, which are in the middle of any range that is left free, and against the pure element for any added atoms. That with no reservoir has each cell at the potentials that favour it least, of those that the two crystals allow. A relaxation has settled once its forces are under 0.12 eV/Å and the next step promises under 0.03 eV, or once they are under 0.35 eV/Å and two steps have gained under 0.03 eV.", "check_against_measurements": {"summary": "This method failed its comparison with measurements on such contacts. Against published barriers of 12 compound contacts on Si and Ge, half of them sputtered nitrides and most with one reading, it was 0.30 eV off (root mean square). The difference between two contacts was 0.36 eV off, which is worse than the 0.26 eV of predicting none, and had the right sign in only 7 of 18 pairs that differ by 0.2 eV or more. Three of the nitrides, including the worst miss, had an amorphous layer at the interface, which the calculation lacks, but it fails without them too. SiGe and interface energies are unchecked. So these values are this method's, and aren't known to be a real contact's.", "properties": {}}, "notes": ["every interface is clean and at 0 K; the search lets the outer 3 to 4 Å of each crystal mix, which for a reactive metal can take up most or all of the contact, as that may be only 11 Å thick", "the search is short and can miss the lowest arrangement, and the barriers have no image lowering or band bending", "the k-mesh is shifted to leave out the zone's centre, so states at a band's very edge aren't sampled; a negative barrier means that the Fermi level lies in the band, and its size is rough", "VASP supplied the band edges' small steps from the k-mesh to the true extrema, and the spin–orbit shift", "SiGe is an ordered crystal, which stands for the alloy with equal parts"], "caution": "Some of these results are doubtful; see the notes after them.", "electron_barrier_eV": 0.76, "hole_barrier_eV": 0.27, "hse06_band_gap_eV": 1.03, "interface_energy_J_per_m2": -1.83, "interface_energy_with_no_reservoir_J_per_m2": -1.76, "values_are": "means over the cells", "cells_without_a_result": 0, "barrier_standard_error_eV": 0.1, "barrier_standard_error_is": "from the 0.14 eV by which such a contact's cells usually scatter", "chemical_potentials_against_the_elements_eV": {"Si": 0.01, "Ge": 0.01, "Pt": -0.07, "Pb": -0.25}, "cells": [{"contact_face": "(110)", "contact_strains_percent": [1.6, -4.2], "area_angstrom2": 92.2, "formula": "Ge55Pb16Pt56Si62", "electron_barrier_eV": 0.81, "hole_barrier_eV": 0.22, "interface_energy_J_per_m2": -1.91, "k_mesh": [4, 2, 1], "largest_force_eV_per_angstrom": 0.066, "relaxation_settled": true, "thickest_mixed_layer_angstrom": 6.9, "contact_atoms": 72, "contact_atoms_over_3.6_angstrom_from_the_semiconductors": 12, "structure_from_the_learned_potential": {"lattice_angstrom": [[7.841, 0.0, 0.0], [0.0, 11.762, 0.0], [-2.386, -1.42, 40.494]], "species": ["Si", "Si", "Si", "Pt", "Pb", "Pt", "Pt", "Pt", "Pt", "Pt", "Pb", "Pt", "Pt", "Si", "Ge", "Pb", "Pt", "Pt", "Ge", "Pb", "Si", "Pt", "Pt", "Pt", "Si", "Pt", "Pt", "Pt", "Pt", "Ge", "Pt", "Si", "Pt", "Pt", "Ge", "Ge", "Ge", "Si", "Si", "Si", "Si", "Si", "Si", "Ge", "Ge", "Ge", "Ge", "Ge", "Ge", "Si", "Si", "Si", "Si", "Si", "Si", "Ge", "Ge", "Ge", "Ge", "Ge", "Ge", "Si", "Si", "Si", "Si", "Si", "Si", "Ge", "Ge", "Ge", "Ge", "Ge", "Ge", "Si", "Si", "Si", "Si", "Si", "Si", "Ge", "Ge", "Ge", "Ge", "Ge", "Ge", "Si", "Si", "Si", "Si", "Si", "Si", "Ge", "Ge", "Ge", "Ge", "Ge", "Ge", "Si", "Si", "Si", "Si", "Si", "Si", "Ge", "Ge", "Ge", "Ge", "Ge", "Ge", "Si", "Si", "Si", "Si", "Si", "Si", "Ge", "Ge", "Ge", "Ge", "Ge", "Ge", "Si", "Si", "Si", "Si", "Si", "Si", "Pt", "Ge", "Pt", "Ge", "Pt", "Ge", "Pt", "Pt", "Ge", "Pt", "Ge", "Si", "Pt", "Pt", "Si", "Pt", "Si", "Pt", "Si", "Pt", "Si", "Pt", "Pt", "Ge", "Pb", "Pt", "Pt", "Si", "Si", "Pt", "Ge", "Pt", "Pt", "Pb", "Pb", "Pb", "Pt", "Pt", "Pb", "Pb", "Pb", "Pb", "Pt", "Pt", "Pt", "Pt", "Pt", "Pt", "Pt", "Pt", "Pt", "Pt", "Pt", "Pt", "Pb", "Pb", "Pb", "Pb", "Pt", "Pt", "Pt", "Pt"], "cartesian_positions_angstrom": [[3.717, 2.554, -17.132], [7.798, 9.749, -16.123], [3.842, 9.254, -17.215], [3.568, 4.857, -16.642], [7.76, 3.137, -16.218], [3.644, 0.468, -16.014], [4.561, 7.439, -15.611], [0.073, 0.284, -15.401], [5.411, 10.092, -15.414], [2.335, 9.336, -15.342], [7.398, 6.879, -15.006], [1.358, 4.74, -14.548], [3.598, 3.027, -14.486], [3.652, 5.621, -14.424], [2.162, 1.056, -14.066], [5.65, 1.192, -13.803], [3.627, 10.923, -13.419], [7.824, 9.688, -13.73], [2.063, 8.499, -12.976], [5.369, 8.585, -12.846], [7.676, 4.799, -12.763], [5.375, 5.644, -12.751], [0.264, 0.691, -12.624], [2.573, 5.989, -12.306], [3.791, 3.815, -12.239], [7.831, 7.231, -12.097], [1.685, 10.456, -11.435], [1.254, 3.454, -11.313], [6.255, 3.369, -11.325], [4.103, 11.722, -11.151], [6.577, 10.92, -11.032], [7.678, 1.544, -10.498], [3.777, 2.266, -10.445], [4.044, 9.343, -10.368], [3.968, 6.773, -10.341], [0.142, 5.643, -10.229], [0.064, 8.938, -10.271], [1.849, 1.966, -9.175], [5.722, 2.018, -9.15], [5.861, 5.851, -9.073], [2.135, 9.746, -9.079], [5.837, 9.787, -8.985], [2.133, 5.89, -8.938], [1.93, 11.752, -7.709], [5.843, 0.043, -7.65], [1.97, 3.863, -7.639], [5.834, 3.912, -7.645], [5.975, 7.795, -7.61], [1.993, 7.849, -7.571], [3.879, 0.009, -6.27], [3.905, 3.905, -6.235], [3.984, 7.841, -6.24], [-0.015, 0.002, -6.284], [-0.02, 3.928, -6.267], [0.041, 7.844, -6.207], [3.921, 1.96, -4.852], [3.921, 5.881, -4.852], [3.921, 9.802, -4.852], [0.0, 1.96, -4.852], [0.0, 5.881, -4.852], [0.0, 9.802, -4.852], [5.881, 9.802, -3.465], [5.881, 1.96, -3.465], [5.881, 5.881, -3.465], [1.96, 9.802, -3.465], [1.96, 1.96, -3.465], [1.96, 5.881, -3.465], [5.881, 0.0, -2.079], [5.881, 3.921, -2.079], [5.881, 7.841, -2.079], [1.96, 0.0, -2.079], [1.96, 3.921, -2.079], [1.96, 7.841, -2.079], [0.0, 7.841, -0.693], [0.0, 0.0, -0.693], [0.0, 3.921, -0.693], [3.921, 7.841, -0.693], [3.921, 0.0, -0.693], [3.921, 3.921, -0.693], [0.0, 9.802, 0.693], [0.0, 1.96, 0.693], [0.0, 5.881, 0.693], [3.921, 9.802, 0.693], [3.921, 1.96, 0.693], [3.921, 5.881, 0.693], [1.96, 5.881, 2.079], [1.96, 9.802, 2.079], [1.96, 1.96, 2.079], [5.881, 5.881, 2.079], [5.881, 9.802, 2.079], [5.881, 1.96, 2.079], [1.96, 7.841, 3.465], [1.96, 0.0, 3.465], [1.96, 3.921, 3.465], [5.881, 7.841, 3.465], [5.881, 0.0, 3.465], [5.881, 3.921, 3.465], [3.921, 3.921, 4.852], [3.921, 7.841, 4.852], [3.921, 0.0, 4.852], [7.841, 3.921, 4.852], [7.841, 7.841, 4.852], [7.841, 0.0, 4.852], [3.935, 5.883, 6.243], [3.91, 9.814, 6.246], [3.897, 1.945, 6.225], [7.869, 5.899, 6.265], [7.844, 9.802, 6.236], [7.825, 1.937, 6.258], [5.827, 1.846, 7.63], [5.88, 9.816, 7.633], [5.885, 5.813, 7.648], [1.964, 1.933, 7.642], [1.95, 9.857, 7.651], [2.009, 5.994, 7.677], [1.904, 3.956, 8.902], [6.002, 7.825, 8.915], [5.879, 3.79, 8.984], [1.926, 11.769, 9.102], [2.145, 7.986, 9.125], [5.82, 11.702, 9.119], [3.823, 3.853, 10.341], [0.114, 7.939, 10.357], [0.007, 3.821, 10.401], [3.85, 11.206, 10.501], [7.796, 0.107, 10.513], [3.598, 8.845, 10.998], [5.71, 7.927, 11.362], [5.3, 5.479, 11.65], [0.037, 5.901, 11.637], [2.437, 5.341, 11.975], [7.689, 9.896, 11.841], [2.867, 2.311, 12.015], [0.295, 2.055, 11.987], [3.93, 0.06, 12.801], [5.832, 1.657, 12.926], [2.291, 9.369, 12.986], [1.29, 11.745, 13.043], [0.548, 7.761, 13.14], [3.808, 7.073, 13.108], [6.253, 3.991, 13.39], [5.81, 10.363, 13.223], [3.252, 3.772, 13.987], [0.826, 3.514, 14.153], [6.274, 8.208, 14.238], [5.314, 5.819, 14.58], [0.041, 5.876, 14.64], [2.399, 6.047, 14.724], [7.75, 10.656, 14.736], [5.606, 0.684, 15.262], [3.148, 0.213, 15.434], [3.835, 8.777, 15.453], [7.116, 3.092, 15.975], [2.05, 2.295, 16.07], [4.605, 2.785, 15.997], [0.07, 0.831, 16.108], [3.776, 5.105, 16.381], [-0.205, 8.732, 16.367], [1.945, 10.172, 16.703], [1.714, 7.246, 16.671], [1.156, 4.651, 17.621], [5.867, 6.373, 17.665], [5.483, 10.736, 17.781], [5.304, 3.623, 18.134], [1.097, 0.435, 18.142], [3.077, 7.916, 19.181], [3.251, 1.996, 19.144], [7.596, 8.22, 19.589], [7.175, 2.092, 19.329], [3.168, 10.718, 19.341], [3.266, 5.025, 19.498], [7.288, 10.956, 19.87], [7.317, 5.001, 19.761], [5.269, 6.609, 20.54], [5.157, 9.421, 20.785], [5.095, 0.633, 20.825], [5.233, 3.573, 21.0], [1.401, 6.477, 21.187], [1.555, 9.448, 21.481], [1.551, 0.5, 21.007], [1.425, 3.449, 20.882], [3.349, 4.888, 22.522], [3.637, 10.818, 22.809], [7.036, 4.967, 22.701], [7.004, 10.714, 22.652], [3.842, 7.694, 22.607], [3.344, 2.041, 22.445], [6.85, 7.759, 22.541], [7.215, 1.91, 22.198]]}, "structure_relaxed_in_r2scan": {"lattice_angstrom": [[7.841, 0.0, 0.0], [0.0, 11.762, 0.0], [-2.387, -1.458, 40.509]], "species": ["Si", "Si", "Si", "Pt", "Pb", "Pt", "Pt", "Pt", "Pt", "Pt", "Pb", "Pt", "Pt", "Si", "Ge", "Pb", "Pt", "Pt", "Ge", "Pb", "Si", "Pt", "Pt", "Pt", "Si", "Pt", "Pt", "Pt", "Pt", "Ge", "Pt", "Si", "Pt", "Pt", "Ge", "Ge", "Ge", "Si", "Si", "Si", "Si", "Si", "Si", "Ge", "Ge", "Ge", "Ge", "Ge", "Ge", "Si", "Si", "Si", "Si", "Si", "Si", "Ge", "Ge", "Ge", "Ge", "Ge", "Ge", "Si", "Si", "Si", "Si", "Si", "Si", "Ge", "Ge", "Ge", "Ge", "Ge", "Ge", "Si", "Si", "Si", "Si", "Si", "Si", "Ge", "Ge", "Ge", "Ge", "Ge", "Ge", "Si", "Si", "Si", "Si", "Si", "Si", "Ge", "Ge", "Ge", "Ge", "Ge", "Ge", "Si", "Si", "Si", "Si", "Si", "Si", "Ge", "Ge", "Ge", "Ge", "Ge", "Ge", "Si", "Si", "Si", "Si", "Si", "Si", "Ge", "Ge", "Ge", "Ge", "Ge", "Ge", "Si", "Si", "Si", "Si", "Si", "Si", "Pt", "Ge", "Pt", "Ge", "Pt", "Ge", "Pt", "Pt", "Ge", "Pt", "Ge", "Si", "Pt", "Pt", "Si", "Pt", "Si", "Pt", "Si", "Pt", "Si", "Pt", "Pt", "Ge", "Pb", "Pt", "Pt", "Si", "Si", "Pt", "Ge", "Pt", "Pt", "Pb", "Pb", "Pb", "Pt", "Pt", "Pb", "Pb", "Pb", "Pb", "Pt", "Pt", "Pt", "Pt", "Pt", "Pt", "Pt", "Pt", "Pt", "Pt", "Pt", "Pt", "Pb", "Pb", "Pb", "Pb", "Pt", "Pt", "Pt", "Pt"], "cartesian_positions_angstrom": [[3.728, 2.568, -17.155], [7.765, 9.786, -16.162], [3.818, 9.173, -17.251], [3.506, 4.877, -16.66], [7.754, 3.122, -16.239], [3.671, 0.514, -15.992], [4.488, 7.388, -15.557], [0.058, 0.265, -15.378], [5.317, 10.03, -15.382], [2.417, 9.503, -15.353], [7.356, 6.835, -15.094], [1.305, 4.721, -14.549], [3.542, 3.016, -14.511], [3.646, 5.529, -14.41], [2.156, 1.025, -14.052], [5.629, 1.184, -13.789], [3.604, 10.916, -13.318], [7.842, 9.576, -13.822], [2.096, 8.493, -13.009], [5.408, 8.6, -12.841], [7.63, 4.75, -12.778], [5.346, 5.645, -12.696], [0.256, 0.574, -12.63], [2.576, 6.015, -12.324], [3.768, 3.798, -12.284], [7.844, 7.141, -12.219], [1.612, 10.348, -11.366], [1.22, 3.447, -11.331], [6.223, 3.299, -11.373], [4.146, 11.722, -11.089], [6.616, 10.909, -10.914], [7.712, 1.531, -10.543], [3.753, 2.281, -10.446], [4.083, 9.336, -10.354], [4.015, 6.748, -10.369], [0.208, 5.657, -10.243], [0.014, 8.796, -10.319], [1.841, 1.951, -9.146], [5.715, 2.007, -9.167], [5.903, 5.857, -9.082], [2.194, 9.778, -9.071], [5.835, 9.773, -8.919], [2.179, 5.914, -8.936], [1.945, 11.757, -7.694], [5.859, 0.049, -7.647], [1.988, 3.877, -7.642], [5.833, 3.912, -7.664], [5.962, 7.779, -7.588], [1.97, 7.868, -7.582], [3.893, 0.015, -6.254], [3.917, 3.902, -6.228], [3.962, 7.847, -6.229], [-0.004, 0.003, -6.27], [-0.013, 3.927, -6.273], [0.036, 7.842, -6.195], [3.921, 1.96, -4.852], [3.921, 5.881, -4.852], [3.921, 9.802, -4.852], [0.0, 1.96, -4.852], [0.0, 5.881, -4.852], [0.0, 9.802, -4.852], [5.881, 9.802, -3.465], [5.881, 1.96, -3.465], [5.881, 5.881, -3.465], [1.96, 9.802, -3.465], [1.96, 1.96, -3.465], [1.96, 5.881, -3.465], [5.881, 0.0, -2.079], [5.881, 3.921, -2.079], [5.881, 7.841, -2.079], [1.96, 0.0, -2.079], [1.96, 3.921, -2.079], [1.96, 7.841, -2.079], [0.0, 7.841, -0.693], [0.0, 0.0, -0.693], [0.0, 3.921, -0.693], [3.921, 7.841, -0.693], [3.921, 0.0, -0.693], [3.921, 3.921, -0.693], [0.0, 9.802, 0.693], [0.0, 1.96, 0.693], [0.0, 5.881, 0.693], [3.921, 9.802, 0.693], [3.921, 1.96, 0.693], [3.921, 5.881, 0.693], [1.96, 5.881, 2.079], [1.96, 9.802, 2.079], [1.96, 1.96, 2.079], [5.881, 5.881, 2.079], [5.881, 9.802, 2.079], [5.881, 1.96, 2.079], [1.96, 7.841, 3.465], [1.96, 0.0, 3.465], [1.96, 3.921, 3.465], [5.881, 7.841, 3.465], [5.881, 0.0, 3.465], [5.881, 3.921, 3.465], [3.921, 3.921, 4.852], [3.921, 7.841, 4.852], [3.921, 0.0, 4.852], [7.841, 3.921, 4.852], [7.841, 7.841, 4.852], [7.841, 0.0, 4.852], [3.927, 5.886, 6.24], [3.918, 9.815, 6.245], [3.909, 1.953, 6.21], [7.857, 5.9, 6.27], [7.847, 9.802, 6.242], [7.834, 1.941, 6.254], [5.836, 1.87, 7.616], [5.883, 9.842, 7.634], [5.868, 5.823, 7.653], [1.982, 1.952, 7.617], [1.959, 9.863, 7.643], [1.999, 5.991, 7.67], [1.905, 3.964, 8.897], [6.007, 7.839, 8.918], [5.886, 3.812, 8.997], [1.948, 11.797, 9.086], [2.183, 7.979, 9.111], [5.82, 11.738, 9.112], [3.833, 3.837, 10.355], [0.12, 7.902, 10.302], [0.025, 3.82, 10.407], [3.864, 11.211, 10.492], [7.814, 0.195, 10.455], [3.559, 8.869, 10.986], [5.716, 8.026, 11.401], [5.304, 5.515, 11.701], [0.044, 5.923, 11.606], [2.446, 5.301, 12.02], [7.754, 9.932, 11.688], [2.92, 2.231, 12.019], [0.321, 2.077, 12.017], [3.998, -0.006, 12.828], [5.848, 1.605, 12.973], [2.255, 9.381, 12.994], [1.315, 11.758, 13.036], [0.537, 7.776, 13.17], [3.789, 7.088, 13.09], [6.142, 3.989, 13.467], [5.782, 10.142, 12.987], [3.205, 3.693, 14.001], [0.786, 3.465, 14.116], [6.258, 8.159, 14.28], [5.285, 5.853, 14.611], [0.07, 5.836, 14.577], [2.409, 6.008, 14.696], [7.705, 10.601, 14.626], [5.627, 0.704, 15.331], [3.189, 0.179, 15.44], [3.819, 8.778, 15.441], [7.15, 3.036, 15.97], [2.025, 2.238, 16.068], [4.573, 2.764, 15.96], [0.083, 0.724, 16.084], [3.786, 5.128, 16.366], [-0.216, 8.771, 16.353], [1.941, 10.15, 16.695], [1.68, 7.239, 16.626], [1.099, 4.647, 17.569], [5.797, 6.403, 17.78], [5.493, 10.682, 17.768], [5.302, 3.603, 18.068], [1.116, 0.413, 18.129], [3.065, 7.936, 19.232], [3.246, 2.001, 19.144], [7.58, 8.257, 19.623], [7.18, 2.091, 19.331], [3.215, 10.724, 19.366], [3.215, 5.043, 19.389], [7.282, 10.994, 19.892], [7.306, 4.99, 19.736], [5.241, 6.587, 20.606], [5.173, 9.387, 20.786], [5.089, 0.648, 20.819], [5.177, 3.581, 20.916], [1.394, 6.465, 21.121], [1.54, 9.424, 21.55], [1.58, 0.456, 21.022], [1.44, 3.434, 20.878], [3.313, 4.892, 22.516], [3.651, 10.81, 22.827], [7.009, 4.923, 22.626], [7.004, 10.689, 22.688], [3.807, 7.735, 22.64], [3.343, 2.04, 22.458], [6.847, 7.737, 22.591], [7.22, 1.887, 22.193]]}}, {"contact_face": "(110)", "contact_strains_percent": [1.6, -4.2], "area_angstrom2": 92.2, "formula": "Ge48Pb16Pt58Si55", "electron_barrier_eV": 0.71, "hole_barrier_eV": 0.33, "interface_energy_J_per_m2": -1.75, "depth_of_the_deepest_atom_whose_bonding_differs_from_the_bulks_angstrom": 5.5, "k_mesh": [6, 2, 1], "largest_force_eV_per_angstrom": 0.051, "relaxation_settled": true, "thickest_mixed_layer_angstrom": 7.7, "contact_atoms": 74, "contact_atoms_over_3.6_angstrom_from_the_semiconductors": 14, "structure_from_the_learned_potential": {"lattice_angstrom": [[3.921, 3.921, 0.0], [-11.762, 11.762, 0.0], [-3.688, 2.141, 37.363]], "species": ["Si", "Pt", "Pt", "Pt", "Pt", "Pt", "Si", "Pt", "Pt", "Pb", "Pb", "Pb", "Si", "Ge", "Pb", "Pt", "Pt", "Si", "Pt", "Pt", "Pt", "Pt", "Pt", "Pt", "Si", "Pt", "Si", "Pt", "Pt", "Pt", "Ge", "Ge", "Ge", "Pt", "Ge", "Pt", "Ge", "Si", "Si", "Si", "Si", "Si", "Si", "Ge", "Ge", "Ge", "Ge", "Ge", "Ge", "Si", "Si", "Si", "Si", "Si", "Si", "Ge", "Ge", "Ge", "Ge", "Ge", "Ge", "Si", "Si", "Si", "Si", "Si", "Si", "Ge", "Ge", "Ge", "Ge", "Ge", "Ge", "Si", "Si", "Si", "Si", "Si", "Si", "Ge", "Ge", "Ge", "Ge", "Ge", "Ge", "Si", "Si", "Si", "Si", "Si", "Si", "Ge", "Ge", "Ge", "Ge", "Ge", "Ge", "Si", "Si", "Si", "Si", "Si", "Si", "Ge", "Ge", "Ge", "Ge", "Ge", "Ge", "Si", "Si", "Si", "Si", "Pt", "Si", "Si", "Ge", "Pt", "Ge", "Ge", "Ge", "Pt", "Pt", "Ge", "Pt", "Pt", "Pt", "Pt", "Pt", "Si", "Si", "Pt", "Pt", "Si", "Si", "Pt", "Ge", "Pt", "Si", "Pt", "Pt", "Pt", "Pb", "Si", "Pt", "Pt", "Pb", "Pt", "Pt", "Pb", "Pb", "Pt", "Si", "Pb", "Pb", "Pb", "Pb", "Pt", "Pt", "Pt", "Pt", "Pt", "Pt", "Pt", "Pt", "Pt", "Pt", "Pt", "Pt", "Pb", "Pb", "Pb", "Pb", "Pt", "Pt", "Pt", "Pt"], "cartesian_positions_angstrom": [[-0.305, 4.386, -16.73], [-8.509, 14.109, -16.324], [-6.681, 9.73, -16.279], [-3.669, 6.736, -16.19], [-10.239, 12.062, -16.132], [1.779, 4.556, -15.425], [-4.857, 8.57, -15.31], [-0.477, 6.168, -15.108], [-1.827, 3.613, -15.064], [-4.652, 11.72, -14.899], [-1.496, 8.81, -14.72], [-8.041, 11.467, -14.523], [-2.655, 5.825, -14.26], [-7.327, 14.615, -14.288], [0.734, 2.255, -14.136], [-6.469, 9.063, -13.486], [-3.763, 9.495, -13.413], [1.246, 5.782, -13.378], [-6.202, 12.819, -12.868], [-3.319, 4.065, -12.728], [2.926, 4.212, -12.783], [-3.386, 7.026, -12.34], [-0.939, 5.522, -12.326], [-9.8, 11.474, -12.253], [-7.087, 7.443, -11.967], [-1.765, 9.406, -11.437], [-7.669, 11.756, -11.346], [-5.415, 10.659, -11.347], [1.555, 2.215, -11.331], [-8.02, 9.435, -10.762], [0.42, 4.242, -10.757], [-0.546, 7.264, -10.608], [-0.147, 0.749, -10.511], [-7.56, 13.963, -10.475], [-3.976, 8.933, -10.321], [-2.034, 3.912, -10.155], [-3.896, 6.43, -9.994], [1.901, 5.617, -9.331], [-6.253, 9.825, -9.22], [-9.439, 13.727, -9.085], [-9.661, 9.741, -9.075], [-1.824, 6.03, -8.908], [-2.121, 9.765, -8.934], [-6.003, 7.913, -7.697], [-9.717, 11.739, -7.693], [-5.942, 11.72, -7.68], [-1.914, 3.902, -7.64], [2.005, 3.892, -7.625], [-1.961, 7.907, -7.455], [-7.916, 7.828, -6.263], [-7.836, 11.768, -6.231], [0.05, 7.846, -6.223], [-4.016, 7.852, -6.248], [0.068, 0.012, -6.281], [0.046, 3.9, -6.261], [-7.841, 9.802, -4.852], [-7.841, 13.722, -4.852], [-3.921, 5.881, -4.852], [-3.921, 9.802, -4.852], [0.0, 1.96, -4.852], [0.0, 5.881, -4.852], [-5.881, 5.881, -3.465], [-5.881, 9.802, -3.465], [1.96, 5.881, -3.465], [-1.96, 5.881, -3.465], [-9.802, 9.802, -3.465], [1.96, 1.96, -3.465], [-5.881, 7.841, -2.079], [-5.881, 11.762, -2.079], [-1.96, 3.921, -2.079], [-1.96, 7.841, -2.079], [-9.802, 11.762, -2.079], [1.96, 3.921, -2.079], [0.0, 7.841, -0.693], [-3.921, 7.841, -0.693], [0.0, 0.0, -0.693], [0.0, 3.921, -0.693], [-3.921, 11.762, -0.693], [-7.841, 11.762, -0.693], [-3.921, 5.881, 0.693], [-3.921, 9.802, 0.693], [0.0, 1.96, 0.693], [0.0, 5.881, 0.693], [-7.841, 9.802, 0.693], [-7.841, 13.722, 0.693], [1.96, 5.881, 2.079], [-1.96, 5.881, 2.079], [-9.802, 9.802, 2.079], [1.96, 1.96, 2.079], [-5.881, 5.881, 2.079], [-5.881, 9.802, 2.079], [-1.96, 3.921, 3.465], [-1.96, 7.841, 3.465], [-9.802, 11.762, 3.465], [1.96, 3.921, 3.465], [-5.881, 7.841, 3.465], [-5.881, 11.762, 3.465], [0.0, 0.0, 4.852], [0.0, 3.921, 4.852], [-3.921, 11.762, 4.852], [-7.841, 11.762, 4.852], [0.0, 7.841, 4.852], [-3.921, 7.841, 4.852], [0.134, 1.962, 6.208], [0.019, 5.87, 6.326], [-7.871, 9.794, 6.201], [-7.757, 13.69, 6.238], [-3.978, 5.868, 6.302], [-3.948, 9.833, 6.221], [2.067, 5.758, 7.492], [-9.694, 13.632, 7.608], [-5.944, 9.922, 7.567], [-5.827, 13.617, 7.692], [-0.678, 7.884, 8.166], [-2.138, 9.809, 7.777], [-2.526, 6.389, 8.163], [-5.594, 7.979, 8.951], [-0.609, 5.232, 8.965], [-9.831, 11.68, 8.971], [2.21, 3.853, 8.928], [-2.202, 3.37, 9.269], [-7.243, 9.933, 9.733], [-3.126, 8.362, 9.426], [-5.676, 11.76, 9.259], [-3.466, 5.432, 10.258], [-3.661, 11.176, 10.611], [-11.658, 11.889, 10.575], [0.385, 3.05, 10.484], [1.795, 5.635, 11.162], [-1.881, 9.437, 11.233], [-0.514, 5.241, 11.392], [-4.757, 7.64, 11.447], [-8.843, 11.746, 11.165], [-8.242, 9.31, 11.829], [-9.24, 14.068, 11.341], [-6.636, 13.451, 11.895], [-3.274, 3.704, 12.059], [-1.932, 7.155, 11.856], [-4.84, 9.857, 12.353], [-6.815, 10.978, 12.907], [-6.702, 8.279, 13.336], [-1.593, 4.846, 13.488], [-0.02, 2.472, 13.266], [-10.591, 11.163, 13.581], [-2.765, 9.488, 13.576], [2.772, 3.83, 13.18], [-3.872, 6.679, 14.027], [-8.978, 12.808, 13.708], [-0.589, 7.639, 14.246], [0.972, 5.382, 14.932], [-5.078, 11.869, 14.857], [-7.796, 14.472, 15.504], [-2.007, 8.585, 15.878], [-8.42, 11.283, 16.229], [0.626, 2.065, 16.534], [-2.216, 4.733, 16.335], [-5.742, 8.44, 16.173], [-6.244, 13.037, 17.044], [2.408, 4.222, 17.04], [-0.491, 6.945, 16.959], [-3.584, 10.198, 16.568], [-7.824, 8.516, 18.228], [-5.962, 10.518, 18.121], [-10.786, 11.498, 18.259], [-8.809, 13.395, 18.171], [-1.986, 2.668, 18.305], [0.006, 4.564, 18.246], [-5.036, 5.633, 17.886], [-3.191, 7.537, 17.628], [-6.331, 12.844, 19.907], [2.468, 3.953, 19.911], [-0.472, 7.313, 19.726], [-3.413, 9.99, 19.699], [-8.3, 10.964, 19.537], [0.414, 2.182, 19.572], [-2.505, 5.374, 19.253], [-5.32, 8.034, 19.37]]}, "structure_relaxed_in_r2scan": {"lattice_angstrom": [[3.921, 3.921, 0.0], [-11.762, 11.762, 0.0], [-3.454, 2.347, 37.456]], "species": ["Si", "Pt", "Pt", "Pt", "Pt", "Pt", "Si", "Pt", "Pt", "Pb", "Pb", "Pb", "Si", "Ge", "Pb", "Pt", "Pt", "Si", "Pt", "Pt", "Pt", "Pt", "Pt", "Pt", "Si", "Pt", "Si", "Pt", "Pt", "Pt", "Ge", "Ge", "Ge", "Pt", "Ge", "Pt", "Ge", "Si", "Si", "Si", "Si", "Si", "Si", "Ge", "Ge", "Ge", "Ge", "Ge", "Ge", "Si", "Si", "Si", "Si", "Si", "Si", "Ge", "Ge", "Ge", "Ge", "Ge", "Ge", "Si", "Si", "Si", "Si", "Si", "Si", "Ge", "Ge", "Ge", "Ge", "Ge", "Ge", "Si", "Si", "Si", "Si", "Si", "Si", "Ge", "Ge", "Ge", "Ge", "Ge", "Ge", "Si", "Si", "Si", "Si", "Si", "Si", "Ge", "Ge", "Ge", "Ge", "Ge", "Ge", "Si", "Si", "Si", "Si", "Si", "Si", "Ge", "Ge", "Ge", "Ge", "Ge", "Ge", "Si", "Si", "Si", "Si", "Pt", "Si", "Si", "Ge", "Pt", "Ge", "Ge", "Ge", "Pt", "Pt", "Ge", "Pt", "Pt", "Pt", "Pt", "Pt", "Si", "Si", "Pt", "Pt", "Si", "Si", "Pt", "Ge", "Pt", "Si", "Pt", "Pt", "Pt", "Pb", "Si", "Pt", "Pt", "Pb", "Pt", "Pt", "Pb", "Pb", "Pt", "Si", "Pb", "Pb", "Pb", "Pb", "Pt", "Pt", "Pt", "Pt", "Pt", "Pt", "Pt", "Pt", "Pt", "Pt", "Pt", "Pt", "Pb", "Pb", "Pb", "Pb", "Pt", "Pt", "Pt", "Pt"], "cartesian_positions_angstrom": [[-0.733, 4.281, -16.858], [-8.839, 13.984, -16.365], [-6.708, 9.55, -16.281], [-3.329, 6.844, -15.758], [-10.364, 11.801, -16.182], [1.26, 4.222, -15.474], [-4.914, 8.509, -15.195], [-0.454, 6.344, -15.491], [-1.806, 3.178, -15.097], [-4.664, 11.64, -14.901], [-1.419, 8.941, -14.801], [-8.148, 11.233, -14.574], [-2.195, 5.328, -14.246], [-7.489, 14.389, -14.416], [0.692, 1.906, -14.095], [-6.49, 9.062, -13.398], [-3.69, 9.386, -13.363], [0.815, 5.491, -13.448], [-6.409, 12.72, -12.974], [-3.415, 3.779, -12.795], [2.684, 4.097, -12.992], [-3.69, 6.687, -12.982], [-1.175, 5.472, -12.077], [-10.021, 11.392, -12.331], [-7.241, 7.386, -12.033], [-1.832, 9.502, -11.323], [-7.901, 11.66, -11.429], [-5.573, 10.799, -11.261], [1.555, 2.153, -11.312], [-8.063, 9.377, -10.714], [0.347, 4.1, -10.657], [-0.434, 7.486, -10.518], [-0.183, 0.554, -10.779], [-7.541, 13.767, -10.43], [-4.069, 9.274, -10.024], [-1.979, 3.79, -9.931], [-3.865, 6.935, -10.561], [1.982, 5.438, -9.468], [-6.352, 9.849, -9.136], [-9.433, 13.701, -9.059], [-9.668, 9.72, -8.995], [-2.04, 6.138, -9.235], [-2.048, 9.809, -8.938], [-5.947, 7.918, -7.684], [-9.75, 11.743, -7.68], [-5.949, 11.711, -7.617], [-1.929, 4.115, -7.565], [2.021, 3.897, -7.636], [-1.951, 7.866, -7.539], [-7.884, 7.814, -6.249], [-7.86, 11.77, -6.209], [0.02, 7.831, -6.221], [-3.97, 7.856, -6.248], [0.056, 0.004, -6.259], [0.061, 3.923, -6.252], [-7.841, 9.802, -4.852], [-7.841, 13.722, -4.852], [-3.921, 5.881, -4.852], [-3.921, 9.802, -4.852], [0.0, 1.96, -4.852], [0.0, 5.881, -4.852], [-5.881, 5.881, -3.465], [-5.881, 9.802, -3.465], [1.96, 5.881, -3.465], [-1.96, 5.881, -3.465], [-9.802, 9.802, -3.465], [1.96, 1.96, -3.465], [-5.881, 7.841, -2.079], [-5.881, 11.762, -2.079], [-1.96, 3.921, -2.079], [-1.96, 7.841, -2.079], [-9.802, 11.762, -2.079], [1.96, 3.921, -2.079], [0.0, 7.841, -0.693], [-3.921, 7.841, -0.693], [0.0, 0.0, -0.693], [0.0, 3.921, -0.693], [-3.921, 11.762, -0.693], [-7.841, 11.762, -0.693], [-3.921, 5.881, 0.693], [-3.921, 9.802, 0.693], [0.0, 1.96, 0.693], [0.0, 5.881, 0.693], [-7.841, 9.802, 0.693], [-7.841, 13.722, 0.693], [1.96, 5.881, 2.079], [-1.96, 5.881, 2.079], [-9.802, 9.802, 2.079], [1.96, 1.96, 2.079], [-5.881, 5.881, 2.079], [-5.881, 9.802, 2.079], [-1.96, 3.921, 3.465], [-1.96, 7.841, 3.465], [-9.802, 11.762, 3.465], [1.96, 3.921, 3.465], [-5.881, 7.841, 3.465], [-5.881, 11.762, 3.465], [0.0, 0.0, 4.852], [0.0, 3.921, 4.852], [-3.921, 11.762, 4.852], [-7.841, 11.762, 4.852], [0.0, 7.841, 4.852], [-3.921, 7.841, 4.852], [0.177, 1.964, 6.186], [0.06, 5.891, 6.326], [-7.862, 9.794, 6.21], [-7.755, 13.692, 6.227], [-4.009, 5.874, 6.274], [-3.944, 9.827, 6.231], [2.136, 5.706, 7.444], [-9.682, 13.62, 7.606], [-5.944, 9.921, 7.579], [-5.833, 13.619, 7.669], [-0.653, 7.8, 8.143], [-2.135, 9.766, 7.776], [-2.536, 6.385, 8.094], [-5.523, 7.92, 8.925], [-0.73, 5.149, 9.022], [-9.858, 11.661, 8.956], [2.168, 3.838, 8.933], [-2.307, 3.279, 9.232], [-6.996, 9.909, 9.876], [-3.093, 8.287, 9.415], [-5.588, 11.769, 9.192], [-3.428, 5.424, 10.21], [-3.665, 11.123, 10.626], [-11.671, 11.866, 10.575], [0.36, 3.024, 10.559], [1.793, 5.593, 11.126], [-1.797, 9.356, 11.167], [-0.516, 5.174, 11.431], [-4.777, 7.614, 11.438], [-8.854, 11.744, 11.16], [-8.226, 9.247, 11.809], [-9.246, 14.036, 11.328], [-6.619, 13.432, 11.849], [-3.29, 3.683, 11.99], [-1.952, 7.072, 11.849], [-4.855, 9.802, 12.359], [-6.799, 10.969, 12.841], [-6.691, 8.285, 13.368], [-1.588, 4.707, 13.5], [0.067, 2.422, 13.369], [-10.558, 11.152, 13.52], [-2.735, 9.54, 13.491], [2.79, 3.83, 13.127], [-3.805, 6.707, 14.014], [-8.912, 12.742, 13.772], [-0.623, 7.722, 14.179], [0.922, 5.479, 14.77], [-5.145, 11.99, 14.763], [-7.848, 14.622, 15.457], [-1.92, 8.63, 15.87], [-8.434, 11.429, 16.301], [0.474, 2.236, 16.829], [-2.121, 4.936, 16.424], [-5.663, 8.458, 16.163], [-6.225, 13.235, 16.914], [2.284, 4.357, 16.863], [-0.302, 7.069, 16.895], [-3.552, 10.283, 16.326], [-7.824, 8.627, 18.059], [-6.007, 10.632, 17.874], [-10.684, 11.579, 18.422], [-8.733, 13.516, 18.098], [-1.934, 2.803, 18.367], [0.024, 4.769, 18.386], [-5.092, 5.671, 17.935], [-3.249, 7.584, 17.467], [-6.264, 12.904, 19.758], [2.523, 4.018, 19.792], [-0.493, 7.346, 19.842], [-3.513, 10.147, 19.415], [-8.054, 10.816, 19.792], [0.466, 2.239, 19.743], [-2.607, 5.497, 19.279], [-5.467, 8.212, 19.467]]}}], "notes_on_the_results": {"notes": ["in all of its cells the two crystals have mixed, so the interface isn't abrupt: the barrier there is that of the mixed layer found, and not of the contact's own crystal and face, and the interface energy includes the heat of that reaction, as far as this thin cell and short search let it go", "the search could add or remove atoms at the chemical potentials given, as if from a reservoir, and the interface energy includes what that gained; had the two crystals been their only source, with pure elements left over, the same cells would give −1.76 J/m², or less if those elements reacted in turn"]}, "run_times": ["structure search with the learned potential PET-MAD, 4 runs (132 to 189 atoms): 607 to 1,286 s each on 16 vCPUs (AMD EPYC, Intel Xeon).", "r²SCAN relaxation in our DFT code, 2 runs (177 to 189 atoms): 485 to 1,244 s each on 16 vCPUs (AMD EPYC).", "r²SCAN single point in our DFT code (189 atoms): 499 s on 60 vCPUs (Intel Xeon).", "r²SCAN single point in our DFT code (177 atoms): 149 s on 60 vCPUs (AMD EPYC)."]}